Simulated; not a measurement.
{"formula": "VTc2O8", "space_group": "C2/m", "property": "magnetic ground state among collinear orders", "method": {"name": "r²SCAN+rVV10", "program": "dft", "known_error": "On insulators without a U in our tests, it told rightly whether a magnet has a net moment or is an antiferromagnet in 124 of 135, missed measured ordered moments by 0.4 μB on average, and gave an order to 9 of 22 that really have none. Its competing phases and elements may have used any of our builds. Put on one zero, their energies agreed within 0.13 meV per atom in nine of ten, but about one magnetic run in fifty ended in another state."}, "notes": ["The moments are spins alone, and a site's is that within a sphere whose radius is about 0.4 of its atom's shortest bond.", "A label such as O3 counts that element's sites, in the structure's order.", "Without a U, the gap in r²SCAN+rVV10 of a compound with moments on an open d shell can be several times too narrow."], "caution": "Some of these results are doubtful; see the notes after them.", "values": {"magnetic_order": "antiferromagnetic", "kind_of_order_is_decided_in_this_method": true, "net_moment_μB_per_formula_unit": 0.0, "site_moments_μB": {"V": [1.44, -1.44], "Tc": [0.05, -0.05], "O3": [0.04, -0.04], "O1": [0.07, -0.07]}, "list_of_orders": [{"order": "the ground state's order (spins opposed in 2/3 of the V–V pairs at 5.63 Å and all at 5.86 Å)", "energy_meV_per_magnetic_atom": -121}, {"order": "spins opposed in 2/3 of the V–V pairs at 5.63 Å and none at 5.86 Å", "energy_meV_per_magnetic_atom": -121}, {"order": "parallel spins", "energy_meV_per_magnetic_atom": 0}, {"order": "spins opposed in none of the V–V pairs at 5.63 Å and all at 5.86 Å", "energy_meV_per_magnetic_atom": 0.9}]}, "structure": {"cell": {"a": 9.691, "b": 5.607, "c": 5.876, "beta": 90.17}, "sites": [["V", "2a", 0, 0, 0], ["Tc", "4i", 0.3367, 0, 0.2902], ["O", "4i", 0.1735, 0, 0.1649], ["O", "4i", 0.325, 0, 0.5785], ["O", "8j", 0.0758, 0.2466, 0.8006]], "relaxed_in": "r²SCAN+rVV10", "starting_structure": "a calculated one from the Alexandria database"}, "ground_state": {"method": "r²SCAN+rVV10", "program": "dft", "energy_above_hull_meV_per_atom": 76}, "notes_on_the_results": {"notes": ["By their coarse meshes of k-points, the list's energies can be several meV off.", "The crystal's relaxation began in space group P-3m1 with 11 atoms in the primitive cell, and didn't keep that symmetry.", "Spins are opposed in 2/3 of the V–V pairs at 5.60 Å and in all at 5.88 Å.", "This is the lowest state found from 16 collinear starts. The list's distances and energies, per V, are from rougher runs with fewer k-points, on the structure relaxed from parallel spins. With the two compared states relaxed and with the full k-points, this state lies 139 meV per V below parallel spins. The list leaves out the state without moments, which lies at +513.", "By our own fit to the orders' energies, the V–V pairs at 5.63 Å favour opposed spins, yet this order has 1/3 of them parallel. So a non-collinear order, which this search leaves out, is likely to be lower on the undistorted crystal, although this order's distortion can make up for that."]}}